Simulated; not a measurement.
{"formula": "Ti4PdAu", "space_group": "P4/mmm", "property": "optical response and colour of a metal", "method": {"name": "r²SCAN", "program": "dft", "known_error": "In our tests on 21 metals, its reflectance near 633 nm missed the measured one by 4 percentage points in the median, but by 19 to 28 in copper, TiN and AuAl₂, and in an earlier test by 38 in VN."}, "notes": ["The spectrum is that of independent particles, without local fields or spin–orbit coupling. The free electrons' damping isn't calculated, but taken as 0.1 eV. The transitions between bands are smeared by 0.1 eV, and their lifetimes, which would smooth peaks and dips, are left out.", "A reflectance is a flat surface's at normal incidence, and the colour is that of its mirror reflection in daylight. They and ε are means over polarisations. The film is free-standing and has that mean ε, and the sunlight is AM1.5G. The sphere is far smaller than the wavelength, and a value for a range is a mean over photon energy.", "The lowest plasmon is taken as the first energy at which ε₁ rises through zero with an ε₂ under 2, or under 5 if that zero is sharp. The strongest peak of energy loss can lie far higher. Over 8 eV ε₁ often grazes zero, so the plasmon can be many eV wide, and another zero could have counted. Its energy hasn't been tested against measurement."], "structure": {"cell": {"a": 3.071, "c": 10.48}, "sites": [["Ti", "2g", 0, 0, 0.3263], ["Ti", "2h", 0.5, 0.5, 0.1581], ["Pd", "1a", 0, 0, 0], ["Au", "1d", 0.5, 0.5, 0.5]], "relaxed_in": "r²SCAN", "starting_structure": "a calculated one from the Open Quantum Materials Database"}, "values": {"unscreened_plasma_energy_of_free_electrons_eV": 3.72, "least_unscreened_plasma_energy_over_polarisations_eV": 2.88, "polarisation_of_plasmon_and_onset": "across c", "lowest_plasmon_eV": 12.58, "interband_onset_eV": null, "reflectance_percent": {"450 nm": 56, "550 nm": 60, "633 nm": 61, "650 nm": 61}, "permittivity_at_633_nm": {"ε1": -3.6, "ε2": 29}, "interband_ε2": {"0.5 eV": 47, "0.75 eV": 48, "1 eV": 30, "1.25 eV": 34, "1.5 eV": 37, "2 eV": 28, "3 eV": 12, "5 eV": 8.9}, "plasmonic_quality_−ε1/ε2_at_633_nm": 0.13, "colour_CIELAB": {"L*": 82, "a*": -3, "b*": 4, "C*": 4}, "sunlight_absorbed_by_an_opaque_piece_percent": 40, "daylight_through_a_10_nm_film_percent": 18, "width_of_hyperbolic_range_eV": 0.0, "absorption_of_a_small_sphere_in_water_um2_per_um3": {"400 to 700 nm": 15, "700 to 1350 nm": 4.0}, "mean_interband_ε2_from_800_to_2500_nm": 39}, "ground_state": {"method": "r²SCAN", "program": "dft", "energy_above_hull_meV_per_atom": 38, "magnetic_order": "none"}, "notes_on_the_results": {"notes": ["The free electrons' plasma energy is 3.72 eV (4.1 across c and 2.9 along c). The plasmon is given for light polarised across c, where the crystal conducts best. That polarisation's ε₁ first rises through zero at 0.51 eV, but with an ε₂ of 49 that is too damped to count as a plasmon. The lowest zero that is sharp, or has little loss, is the plasmon at 12.58 eV.", "For light polarised across c, the ε₂ of the transitions between bands is already over 1 at 0.3 eV, the lowest energy that is looked at, so no onset is given. A clear window, in which it stays under 1 just above the plasmon, is looked for only where the plasmon lies under 5 eV.", "At 633 nm, by axis, ε is −5.8 + 33i across c and 0.86 + 19i along c. Depending on the polarisation, it reflects 65% across c and 52% along c, a contrast of 12 points by the unrounded values.", "The absorption of a small sphere of it in water has no strong, clear peak between 0.5 and 5 eV, but rises to 62 μm² per μm³ by 5 eV. The sphere's plasmon needs ε₁ near −3.5 and a small ε₂.", "From 2.83 eV to 3.88 eV, ε₁ is negative for one polarisation and positive for another, and that is the widest of several such stretches. But to count as hyperbolic it has to be larger in size than ε₂ in both, and no such range is 0.05 eV wide. Within that stretch it comes nearest at 3.63 eV, where ε is −1.8 + 11i across c and 2.2 + 13i along c."]}, "run_times": {"this_property": ["r²SCAN single point with independent-particle optics (6 atoms, 588 k-points, 147-point k-mesh for the optics, 100 bands, k·p interpolation between the k-points): 42 s on 4 vCPUs (AMD EPYC)."]}}